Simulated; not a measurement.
{"material": "CdI₂-type ZnBr₂ on HfSe₂, antiparallel", "series": ["One layer on HfSe₂, antiparallel, on a common lattice: the upper layer changes", "CdI₂-type ZnBr₂ on one layer, antiparallel, on a common lattice: the lower layer changes"], "method": "Plane-wave PAW DFT in VASP, with static nuclei and a dipole correction, for a free-standing stack. It's relaxed in r²SCAN+rVV10 at 480 eV and 12×12 k-points, and again in each of rev-vdW-DF2, optB86b-vdW and LDA, on that method's own lattice. The layers are strained to one lattice, at which their tensions cancel, so there is no moiré. HSE06-D3(BJ) gives single points on the r²SCAN+rVV10 structures, at 350 eV and 9×9 k-points. Levels are generalised Kohn–Sham ones, on the mesh and the lines of symmetry, or for HSE06 on its mesh and at the main method's edges and valleys. Spin–orbit coupling is left out unless it's named, and starts with spin were tried in r²SCAN+rVV10. Each layer's type of structure is assumed, and it may never have been made in that form. The whole upper layer is shifted along the cell's long diagonal, and at each shift only its mean place in the plane is held. Each stacking keeps its symmetry, which in the hollows is threefold. Barriers and stresses are read from a Fourier series through those energies and slopes. Real bilayers switch by moving their walls, so the barrier gives no coercive field. The FFT grids are set by hand, so that compared runs share them, and VASP warns wherever one is under its accurate size.", "definitions": "In the eclipsed stacking the facing anions lie over each other, and the hollow ones are a third and two thirds of the cell's long diagonal from it. A stacking's letters are its planes' sites from the bottom, with capitals for the anions and a space between layers. Two layers are parallel if the sites run the same way from the first plane of each to its second. The binding energy is against the layers alone on the same lattice, per area of one interface, and a spacing is between the facing planes of atoms. The potential's step is the electrostatic potential in the vacuum above less that below, and so is positive where the dipole points up. An electron's vacuum level is that much higher below than above. The polarisation is the dipole per area, which is ε₀ times the step. The moved electrons are those that cross the middle of a gap as the layers are put together.", "known_errors": ["Against measurements, r²SCAN+rVV10's mean absolute error, as a share of their mean, is 16% for the steps of BN's and four dichalcogenides' parallel stacks of 2 to 6 layers (chiefly Wang et al., arXiv:2108.07659, and Cao et al., arXiv:2407.20303; 14 values, mostly too low; 18% in changes between like cases, with 13 of 16 the right way; mark met); 2.8% for a BN bilayer's steps up to 1.7 GPa (arXiv:2609.30491; 5 values, mostly too high; 13% in changes between like cases, with 10 of 10 the right way; mark met); 6% for the splittings at K between the layers of WSe₂ (2 values; 36% in changes between like cases, with 1 of 1 the right way; mark met); 7% for bilayers' shear modes (10 values, mostly too low; 29% in changes between like cases, with 4 of 4 the right way; mark met); 6% for their breathing modes (7 values, mostly too low; 48% in changes between like cases, with 5 of 5 the right way; mark met); 51% for a shear wall's width in WS₂ (Weston et al., arXiv:1911.12664, who don't define it; 1 value, too high; mark missed); 0.3% for hexagonal layers' lattice constants, against their bulk crystals' (11 values, mostly too high; 2.2% in changes between like cases, with 53 of 53 the right way; mark met); 1.6% for the distances between layers' middles, against their bulk crystals' (13 values, mostly too high; 3.4% in changes between like cases, with 67 of 67 the right way; mark met). The marks are our own, and were set beforehand.", "Barriers and binding energies weren't checked against measurements. In an early sample of these bilayers, the bridge's energy differs from the RPA's by 6% (40 cases, and 30% at worst) in r²SCAN+rVV10, and by 77% (40 cases, mostly above, and 124% at worst) in HSE06-D3(BJ). Neither the RPA nor HSE06-D3(BJ) has its own spacings, on which that energy depends steeply.", "The LDA has no long-range dispersion. Its binding energies in an early sample of bilayers differ from r²SCAN+rVV10's by 34% (144 cases, mostly below, and 50% at worst).", "In an early sample, Quantum ESPRESSO differs from VASP by 7% (47 cases, mostly below, and at worst −9.9 against +1.9 mV) in the step, and 11% (56 cases, mostly below, and 18% at worst) in the bridge's energy. Each such percentage is the sum of the differences' sizes over the sum of the values'. A later case can differ by more than the sample's worst.", "A Janus layer's own step differs between the codes through Quantum ESPRESSO's potentials, which were made for PBE. In one MoSSe layer its step is 11% under VASP's with PseudoDojo's and 5% over with SG15's, while harder potentials move VASP's by under 2%.", "Band edges and gaps weren't checked against measurements. These methods' gaps, HSE06's included, are usually under a free layer's quasiparticle gap."], "doubts": ["Some of these results are doubtful; see the notes after them."], "layers_from_the_bottom": [{"layer": "HfSe₂", "structure": "octahedral (T)", "r²SCAN+rVV10": {"own_lattice_constant_A": 3.748, "strain_percent": -0.26, "size_of_its_own_step_V": 0.0}}, {"layer": "CdI₂-type ZnBr₂", "structure": "octahedral (T)", "r²SCAN+rVV10": {"own_lattice_constant_A": 3.724, "strain_percent": 0.4, "size_of_its_own_step_V": 0.0}}], "symmetry": "The two hollow stackings aren't related by symmetry, so they can differ in energy, and their dipoles needn't be opposite.", "lattice_constant_A": {"r²SCAN+rVV10": 3.739, "rev-vdW-DF2": 3.738, "optB86b-vdW": 3.731, "LDA": 3.666}, "binding_energy_in_the_lower_hollow_meV_per_A2": {"r²SCAN+rVV10": 14.65, "LDA": 9.77}, "stackings": {"first hollow": {"sites": "AbC AcB", "spacing_A": {"r²SCAN+rVV10": 3.223, "rev-vdW-DF2": 3.156, "optB86b-vdW": 3.16, "LDA": 3.025}, "potential's_step_mV": {"r²SCAN+rVV10": 101.9, "rev-vdW-DF2": 119.8, "optB86b-vdW": 120.3, "LDA": 168.1, "HSE06-D3(BJ)": 80.6}, "upward_force_left_on_the_upper_layer_eV_per_A_per_cell": {"HSE06-D3(BJ)": -0.074}, "electrons_moved_up_1e12_per_cm2": {"r²SCAN+rVV10": [-2.4]}, "shear_mode_of_rigid_layers_per_cm": {"r²SCAN+rVV10": 13.7, "optB86b-vdW": 14.1, "LDA": 15.1}, "breathing_mode_of_rigid_layers_per_cm": {"r²SCAN+rVV10": 27.5, "rev-vdW-DF2": 28.4, "optB86b-vdW": 28.3, "LDA": 29.7}, "gap_eV": {"r²SCAN+rVV10": 0.905, "rev-vdW-DF2": 0.516, "optB86b-vdW": 0.502, "LDA": 0.265, "HSE06": 1.252}, "valence_and_conduction_edges_against_the_vacuum_above_eV": {"r²SCAN+rVV10": [-5.781, -4.876], "rev-vdW-DF2": [-5.566, -5.05], "optB86b-vdW": [-5.513, -5.011], "LDA": [-5.385, -5.12], "HSE06": [-5.993, -4.741]}, "their_places": {"r²SCAN+rVV10": ["Γ, with 100% and 0% on the layers from the bottom", "M, with 100% and 0% on the layers from the bottom"], "rev-vdW-DF2 with spin–orbit coupling": ["Γ, with 100% and 0% on the layers from the bottom", "M, with 100% and 0% on the layers from the bottom"], "HSE06": ["Γ, with 100% and 0% on the layers from the bottom", "M, with 100% and 0% on the layers from the bottom"]}}, "second hollow": {"sites": "AbC BaC", "energy_over_the_first_hollow_meV_per_cell": {"r²SCAN+rVV10": 7.88, "LDA": 13.23, "HSE06-D3(BJ)": 10.72}, "spacing_A": {"r²SCAN+rVV10": 3.282, "rev-vdW-DF2": 3.23, "optB86b-vdW": 3.228, "LDA": 3.116}, "potential's_step_mV": {"r²SCAN+rVV10": 52.4, "rev-vdW-DF2": 49.0, "optB86b-vdW": 51.3, "LDA": 62.9, "HSE06-D3(BJ)": 40.1}, "upward_force_left_on_the_upper_layer_eV_per_A_per_cell": {"HSE06-D3(BJ)": -0.075}, "electrons_moved_up_1e12_per_cm2": {"r²SCAN+rVV10": [-1.2]}, "shear_mode_of_rigid_layers_per_cm": {"r²SCAN+rVV10": 11.5, "optB86b-vdW": 11.5, "LDA": 11.1}, "breathing_mode_of_rigid_layers_per_cm": {"r²SCAN+rVV10": 27.0, "rev-vdW-DF2": 27.3, "optB86b-vdW": 27.6, "LDA": 27.9}, "gap_eV": {"r²SCAN+rVV10": 0.892, "rev-vdW-DF2": 0.5, "optB86b-vdW": 0.487, "LDA": 0.243, "HSE06": 1.242}, "valence_and_conduction_edges_against_the_vacuum_above_eV": {"r²SCAN+rVV10": [-5.82, -4.928], "rev-vdW-DF2": [-5.623, -5.122], "optB86b-vdW": [-5.569, -5.082], "LDA": [-5.47, -5.228], "HSE06": [-6.025, -4.783]}, "their_places": {"r²SCAN+rVV10": ["Γ, with 100% and 0% on the layers from the bottom", "M, with 99% and 1% on the layers from the bottom"], "rev-vdW-DF2 with spin–orbit coupling": ["Γ, with 100% and 0% on the layers from the bottom", "M, with 99% and 1% on the layers from the bottom"], "HSE06": ["Γ, with 100% and 0% on the layers from the bottom", "M, with 100% and 0% on the layers from the bottom"]}}, "bridge": {"sites": "midway between the hollows", "energy_over_the_first_hollow_meV_per_cell": {"r²SCAN+rVV10": 15.94, "LDA": 18.49, "HSE06-D3(BJ)": 22.36}, "spacing_A": {"r²SCAN+rVV10": 3.347, "LDA": 3.175}, "potential's_step_mV": {"r²SCAN+rVV10": 81.6, "LDA": 123.2, "HSE06-D3(BJ)": 64.4}, "upward_force_left_on_the_upper_layer_eV_per_A_per_cell": {"HSE06-D3(BJ)": -0.073}}, "eclipsed": {"sites": "AbC CbA", "energy_over_the_first_hollow_meV_per_cell": {"r²SCAN+rVV10": 64.11, "LDA": 57.27, "HSE06-D3(BJ)": 92.87}, "spacing_A": {"r²SCAN+rVV10": 3.808, "rev-vdW-DF2": 3.736, "optB86b-vdW": 3.729, "LDA": 3.654}, "potential's_step_mV": {"r²SCAN+rVV10": 83.5, "rev-vdW-DF2": 102.8, "optB86b-vdW": 105.1, "LDA": 132.9, "HSE06-D3(BJ)": 68.6}, "upward_force_left_on_the_upper_layer_eV_per_A_per_cell": {"HSE06-D3(BJ)": -0.067}}}, "sliding_between_the_hollows": {"change_in_the_step_from_the_first_to_the_second_mV": {"r²SCAN+rVV10": -49.5, "rev-vdW-DF2": -70.8, "optB86b-vdW": -69.0, "LDA": -105.2, "HSE06-D3(BJ)": -40.5}, "half_the_change_in_polarisation_pC_per_m": {"r²SCAN+rVV10": 0.219, "rev-vdW-DF2": 0.313, "optB86b-vdW": 0.306, "LDA": 0.466, "HSE06-D3(BJ)": 0.179}, "methods_agree_on_that_change's_sign": "yes", "methods_agree_on_the_lower_hollow": "yes", "barrier_from_the_lower_hollow_meV_per_cell": {"r²SCAN+rVV10": 16.22, "LDA": 19.18}, "barrier_from_the_lower_hollow_meV_per_A2": {"r²SCAN+rVV10": 1.34, "LDA": 1.648}, "barrier_from_the_higher_hollow_meV_per_cell": {"r²SCAN+rVV10": 8.34, "LDA": 5.95}, "largest_shear_stress_out_of_the_lower_hollow_MPa": {"r²SCAN+rVV10": 291.0, "LDA": 349.0}}, "r²SCAN+rVV10_along_the_long_diagonal": {"shift_from_the_eclipsed_stacking_A": [0.0, 1.079, 2.159, 2.698, 3.238, 3.778, 4.317, 5.396], "energy_meV_per_cell": [64.11, 40.24, 0.0, 8.3, 15.94, 13.11, 7.88, 41.23], "spacing_A": [3.808, 3.558, 3.223, 3.286, 3.347, 3.327, 3.282, 3.568], "potential's_step_mV": [83.5, 94.7, 101.9, 95.8, 81.6, 64.8, 52.4, 81.6]}, "r²SCAN+rVV10_structure_in_the_first_hollow": {"cell_A": [[3.2379, -1.8694, 0.0], [3.2379, 1.8694, 0.0], [0.0, 0.0, 24.0]], "fractional_positions": {"Se": "0.0000 0.0000 0.3063; 0.6667 0.6667 0.4365", "Hf": "0.3333 0.3333 0.3714", "Br": "0.0000 0.0000 0.5708; 0.3333 0.3333 0.6937", "Zn": "0.6667 0.6667 0.6322"}}, "notes_on_the_results": {"doubts": ["In r²SCAN+rVV10 a smooth curve misses the calculated energies or slopes by over 5% of the barrier, so what is read from that curve is rough. r²SCAN+rVV10's curve is instead drawn through its energies alone, since its forces can ripple across the FFT grid."]}, "run_times": ["r²SCAN+rVV10 relaxation in VASP, 12 runs (3 atoms): 59 to 543 s each on 8 vCPUs (AMD EPYC, Intel Xeon).", "r²SCAN+rVV10 relaxation in VASP, 9 runs (6 atoms): 181 to 1,851 s each on 16 vCPUs (AMD EPYC, Intel Xeon).", "r²SCAN+rVV10 single point and bands in VASP, 2 runs (6 atoms): 263 to 312 s each on 16 vCPUs (AMD EPYC, Intel Xeon).", "r²SCAN+rVV10 single points in VASP, 2 runs (6 atoms): 962 to 970 s each on 16 vCPUs (AMD EPYC, Intel Xeon).", "rev-vdW-DF2 relaxation in VASP, 13 runs (3 to 6 atoms): 54 to 500 s each on 8 vCPUs (AMD EPYC, Intel Xeon).", "rev-vdW-DF2 relaxation in VASP, 5 runs (6 atoms): 370 to 677 s each on 16 vCPUs (AMD EPYC, Intel Xeon).", "rev-vdW-DF2 single point and bands in VASP, 2 runs (6 atoms): 170 to 190 s each on 16 vCPUs (AMD EPYC).", "rev-vdW-DF2 single point and bands with spin–orbit coupling in VASP, 2 runs (6 atoms): 505 to 599 s each on 32 vCPUs (AMD EPYC).", "rev-vdW-DF2 single points in VASP, 2 runs (6 atoms): 517 to 778 s each on 8 vCPUs (AMD EPYC).", "optB86b-vdW relaxation in VASP, 13 runs (3 to 6 atoms): 41 to 340 s each on 8 vCPUs (AMD EPYC, Intel Xeon).", "optB86b-vdW relaxation in VASP, 5 runs (6 atoms): 194 to 633 s each on 16 vCPUs (AMD EPYC).", "optB86b-vdW single point and bands in VASP, 2 runs (6 atoms): 130 to 153 s each on 16 vCPUs (AMD EPYC).", "optB86b-vdW single points in VASP, 2 runs (6 atoms): 488 to 774 s each on 8 vCPUs (AMD EPYC).", "LDA relaxation in VASP, 13 runs (3 to 6 atoms): 32 to 405 s each on 8 vCPUs (AMD EPYC, Intel Xeon).", "LDA relaxation in VASP, 5 runs (6 atoms): 451 to 979 s each on 16 vCPUs (AMD EPYC, Intel Xeon).", "LDA single point and bands in VASP, 2 runs (6 atoms): 118 to 153 s each on 16 vCPUs (AMD EPYC).", "LDA single points in VASP, 2 runs (6 atoms): 505 to 619 s each on 8 vCPUs (AMD EPYC).", "HSE06-D3(BJ) single point in VASP, 4 runs (6 atoms): 1,267 to 2,261 s each on 32 vCPUs (AMD EPYC, Intel Xeon).", "r²SCAN+rVV10 single points with spin in VASP, 2 runs (6 atoms): 364 to 506 s each on 16 vCPUs (AMD EPYC, Intel Xeon).", "r²SCAN+rVV10 single points of the layers, together and alone, in VASP, 2 runs (6 atoms): 293 to 386 s each on 16 vCPUs (AMD EPYC).", "r²SCAN+rVV10 relaxation in VASP (6 atoms): 690 s on 32 vCPUs (Intel Xeon)."]}